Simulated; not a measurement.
{"material": "amorphous Zn₅₁Sn₂₈Ga₂₁ oxide", "family": "amorphous oxide semiconductors", "design": {"base": "Zn", "second": "Ga", "second_percent": 21, "third": "Sn", "third_percent": 28, "fourth": null, "fourth_percent": 0}, "nominal_atomic_percent": {"Ga": 8.81, "O": 58.07, "Sn": 11.74, "Zn": 21.38}, "method": "The learned potential PET-MAD-S 1.6 cooled 6 melts of about 99 atoms (starting temperature 3200 to 3900 K) at 71 to 85 K/ps, with its pressure corrected to DFT's, to 45% of their starting temperature, and then to 300 K in a few ps. r²SCAN+rVV10 then relaxed each glass's atoms and volume at 0 K. Springs kept the hot anions from pairing. So fast a quench leaves more disorder than a real glass has, and the composition may really crystallise or unmix. VASP then calculated the cells in r²SCAN+rVV10 at one k-point, without spin. A cell counts as relaxed if no force is over 0.15 eV/Å. A learned potential proposes how the ions follow a strain or a field, and directions in which it slides are pinned. That can leave one cell's modulus a fifth too high. The moduli are Voigt's averages, an upper bound. Neighbours are counted within 1.32 times the cation's usual distance to its three nearest anions, and their means are over the cations. The mean bond length averages each kind of bond's median. The formation energy is from the elements' crystals and molecules, whose runs had their own cutoff and k-meshes, with no correction. The electrons' responses are plain r²SCAN's. ε∞ is from our DFT code, by perturbation theory on a 3×3×3 mesh, with the cells as VASP had relaxed them. The ions' part of κ is VASP's, with Born charges from a finite field at one k-point. The spectrum is VASP's, of independent electrons on a 3×3×3 mesh, with the empty bands raised by HSE06's shift. Tauc's line is fitted where α is 30,000 to 200,000 per cm, and no gap is given where it ends well below the cells' lowest transitions. The index is at 633 nm, from our DFT code's ε∞, with that spectrum's dispersion.", "check_against_measurements": {"summary": "Against measurements on dense films and bulk glasses of oxides and oxynitrides, this method's mean error, and its root-mean-square error in a change, were: density 1% low and 5% (45 cases); Young's modulus 18% low and 21% (29 cases); index 1% high and 3% (34 cases); dielectric constant κ 3% low and 37% (76 cases); Tauc gap 13% low and 23% (31 cases, and 1 with no value). Over amorphous materials of all sorts, they were 1% high and 2% for 50 bond lengths, and 1% high and 13% for 53 coordination numbers. No formation energy or thermal conductivity was compared. Those cases had ε∞ from VASP's finite field at one k-point, so the index and κ with our DFT code's ε∞ haven't been compared with measurements.", "properties": {"density": {"bar": "met", "least_change_taken_as_resolved": "12%"}, "Young's modulus": {"bar": "missed, with an error in a change of 21% (23% among films), against a bar of 11% and 64% for predicting no change", "least_change_taken_as_resolved": "26%"}, "refractive index": {"bar": "missed, with an error in a change of 4.1% among films, against a bar of 3.5% and 19% for predicting no change", "least_change_taken_as_resolved": "7%"}, "dielectric constant κ": {"bar": "missed, with an error in a change of 37% (45% among films), against a bar of 15% and 90% for predicting no change", "least_change_taken_as_resolved": "57%"}, "mean bond length": {"bar": "missed, with an error in a change of 2.7% among films, against a bar of 2% and 22% for predicting no change", "least_change_taken_as_resolved": "4%"}, "mean coordination number": {"bar": "missed, with an error in a change of 13% (15% among films), against a bar of 10% and 69% for predicting no change", "least_change_taken_as_resolved": "17%"}}}, "density_g_per_cm3": {"mean": 5.909, "standard_error": 0.073, "cells": 6}, "youngs_modulus_gpa": {"mean": 112.694, "standard_error": 5.034, "cells": 6}, "refractive_index": {"mean": 2.072, "standard_error": 0.011, "cells": 4}, "static_dielectric_constant": {"mean": 13.294, "standard_error": 0.457, "cells": 4}, "mean_coordination": {"mean": 4.871, "standard_error": 0.055, "cells": 6}, "mean_bond_length_angstrom": {"mean": 2.006, "standard_error": 0.005, "cells": 6}, "formation_energy_ev_per_atom": {"mean": -1.729, "standard_error": 0.008, "cells": 6}, "reuss_lower_bound_on_youngs_modulus_gpa": 104.347, "neighbours": {"Ga": {"O": {"number": 4.596, "median_distance_angstrom": 1.9}}, "O": {"Ga": {"number": 0.693, "median_distance_angstrom": 1.9}, "Sn": {"number": 1.183, "median_distance_angstrom": 2.066}, "Zn": {"number": 1.641, "median_distance_angstrom": 2.007}}, "Sn": {"O": {"number": 5.829, "median_distance_angstrom": 2.066}}, "Zn": {"O": {"number": 4.457, "median_distance_angstrom": 2.007}}}, "notes_on_the_results": {"remarks": ["HSE06's highest filled and lowest empty levels at Γ, which may be a defect's, lie 2.44, 2.04, 2.37, 2.50 eV apart in the cells. It puts the six levels on each side of the gap 1.22 eV further apart, on average, than r²SCAN does.", "No Tauc gap is given, since the fitted line ends below the cells' lowest transitions.", "The cells' own indices are 2.075, 2.057, 2.101, 2.052, and those cells' mean density is 5.878 g/cm³."]}, "run_times": ["r²SCAN response to a field in our DFT code, 4 runs (98 to 100 atoms): 25 to 32 s each on one H100."]}